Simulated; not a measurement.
{"formula": "Ni3Mn2W(PO4)6", "space_group": "P1", "property": "orbital make-up of the electronic states", "method": {"name": "r²SCAN+U (U = 2.4 eV on Ni, 1.7 eV on Mn and 3 eV on W), with Löwdin's projections of the states", "program": "our DFT code", "known_error": "In our tests on eleven compounds of Cr to Ni, VASP's U, which acts on other orbitals than our DFT code's, gave the d states 1 to 9 points more of the valence edge, in one made the lowest empty state another band's, and moved the d states' centre up by up to 0.4 eV and the anion's p down by up to 0.6 in the five where those were compared, while another choice of orbitals often changes a share by 10 to 60% of itself."}, "notes": ["Our DFT code projects the states on free atoms' orbitals, made orthogonal by Löwdin's method, and our own script averages over energy, so counts and shares are approximate.", "A shell's centre is the mean energy of the middle 80% of its filled states, over all its element's atoms, and its marks are the means around their 10% and 90% points. Its count includes its share of the bonds, so a formally empty shell has one too.", "What a shell has below the lowest energy that is counted, as in the 2s bands of N, O and F, is left out, so its count can be short.", "Energies are from the valence-band top, and states are counted down to −12 eV. A shell may have gaps between its marks, so its centre is a mean and needn't be a level. Weight in a distant band can pull a mark far out, and the centre too.", "The U lowers the filled states of the shell that it acts on and raises the empty ones, so these figures depend on its size.", "The shares of the highest filled and the lowest empty state are means over any states that are degenerate with them. Those within 0.3 eV can differ, since a flatter band nearby can outweigh that state.", "The rest of the states lies in shells that aren't named, such as most elements' outer s, or in no orbital, as between the atoms. Most metals' empty p shells aren't projected on, so their neighbours' counts and shares take in part of that weight.", "These states are calculated without spin–orbit coupling, which would split W 5d.", "The remaining notes are on the crystal's structure and ground state.", "In our tests on oxides, the gap in r²SCAN with a U missed measured ones by 0.5 eV on average, and was about as often too wide as too narrow.", "r²SCAN+U can choose the wrong magnetic order, or give one to a crystal that really has none.", "With a U, an order of the d orbitals can distort a crystal far more than it really does."], "caution": "The crystal's structure or ground state is in some doubt; see the notes after the results.", "values": {"filled_shells": {"Ni 3d": {"electrons_per_atom": 8.1, "centre_eV": -2.47, "lower_mark_eV": -5.4, "upper_mark_eV": -0.7}, "Mn 3d": {"electrons_per_atom": 5.0, "centre_eV": -2.95, "lower_mark_eV": -5.6, "upper_mark_eV": -0.8}, "W 5d": {"electrons_per_atom": 3.0, "centre_eV": -6.2, "lower_mark_eV": -9.8, "upper_mark_eV": -2.3}, "P 3p": {"electrons_per_atom": 1.0, "centre_eV": -5.45, "lower_mark_eV": -8.0, "upper_mark_eV": -2.1}, "O 2p": {"electrons_per_atom": 5.0, "centre_eV": -3.47, "lower_mark_eV": -7.3, "upper_mark_eV": -0.7}}, "shares_within_0.3_eV_of_the_valence_band_top_percent": {"O 2p": 71, "Ni 3d": 16, "Mn 3d": 9, "P 3p": 1, "the rest": 2}, "shares_within_0.3_eV_of_the_conduction_band_bottom_percent": {"O 2p": 71, "Ni 3d": 20, "Mn 3d": 4, "P 3p": 1, "the rest": 3}, "shares_of_the_highest_filled_state_percent": {"O 2p": 72, "Ni 3d": 17, "Mn 3d": 8, "P 3p": 1, "the rest": 3}, "shares_of_the_lowest_empty_state_percent": {"O 2p": 72, "Ni 3d": 21, "Mn 3d": 3, "P 3p": 1, "the rest": 3}, "other_spins_edge_below_the_valence_band_top_eV": 0.24, "other_spins_edge_above_the_conduction_band_bottom_eV": 2.17, "top_and_bottom_have_opposite_spins": false}, "structure": {"cell": {"a": 8.4, "b": 8.438, "c": 8.56, "alpha": 118.81, "beta": 91.17, "gamma": 118.85}, "sites": [["Ni", "1a", 0, 0, 0], ["Ni", "1a", 0.2219, 0.5798, 0.7877], ["Ni", "1a", 0.7209, 0.5786, 0.2893], ["Mn", "1a", 0.3571, 0.3052, 0.6644], ["Mn", "1a", 0.8566, 0.2879, 0.1409], ["W", "1a", 0.5055, 0.0022, 0.4991], ["P", "1a", 0.1081, 0.7882, 0.603], ["P", "1a", 0.3103, 0.4933, 0.1032], ["P", "1a", 0.41, 0.0798, 0.1753], ["P", "1a", 0.6184, 0.781, 0.6887], ["P", "1a", 0.8272, 0.4941, 0.8946], ["P", "1a", 0.9115, 0.0811, 0.387], ["O", "1a", 0.0701, 0.9277, 0.7645], ["O", "1a", 0.1026, 0.2571, 0.5456], ["O", "1a", 0.1123, 0.3433, 0.1059], ["O", "1a", 0.1743, 0.661, 0.627], ["O", "1a", 0.2533, 0.1137, 0.1603], ["O", "1a", 0.2738, 0.9592, 0.5673], ["O", "1a", 0.2966, 0.4645, 0.9121], ["O", "1a", 0.3706, 0.7332, 0.2645], ["O", "1a", 0.3732, 0.864, 0.0302], ["O", "1a", 0.4472, 0.1202, 0.3814], ["O", "1a", 0.455, 0.6113, 0.7099], ["O", "1a", 0.4635, 0.4676, 0.1523], ["O", "1a", 0.5361, 0.8823, 0.6209], ["O", "1a", 0.6129, 0.2586, 0.1971], ["O", "1a", 0.6181, 0.2934, 0.7326], ["O", "1a", 0.6846, 0.6708, 0.5378], ["O", "1a", 0.7436, 0.0933, 0.467], ["O", "1a", 0.7713, 0.9815, 0.8783], ["O", "1a", 0.8135, 0.4557, 0.0566], ["O", "1a", 0.8386, 0.6952, 0.9426], ["O", "1a", 0.8636, 0.8584, 0.3135], ["O", "1a", 0.8959, 0.1216, 0.2312], ["O", "1a", 0.9512, 0.6135, 0.4076], ["O", "1a", 0.9729, 0.4585, 0.8175]], "relaxed_in": "r²SCAN+U (U = 2.4 eV on Ni, 1.7 eV on Mn and 3 eV on W)", "starting_structure": "a calculated one from the Materials Project"}, "ground_state": {"method": "r²SCAN+U", "program": "our DFT code", "energy_above_hull_meV_per_atom": 110, "magnetic_order": "ferromagnetic"}, "notes_on_the_results": {"notes": ["The remaining notes are on the crystal's structure and ground state.", "The crystal's relaxation began in space group R3 with 36 atoms in the primitive cell, and didn't keep that symmetry.", "The electrons with a U may settle in several states, and this is the lowest that a search found in this cell.", "The ground state's band edges weren't searched for again with spin–orbit coupling, so its gap with that may be too wide."]}, "run_times": {"this_property": ["Our DFT code, r²SCAN+U single point with density of states (72 atoms, 48 k-points, 256-point k-mesh for the density of states, spin-polarised): 44 min on 16 vCPUs (AMD EPYC)."]}}